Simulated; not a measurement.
{"formula": "Rb4GeO4", "space_group": "P2_1/c", "property": "relaxed structure and formation energy", "method": {"name": "r²SCAN", "program": "dft", "known_error": "On oxides and halides in our tests, it missed measured formation enthalpies by 0.07 eV per atom and volumes by 1% on average. Its competing phases and elements may have used any of our builds. Put on one zero, their energies agreed within 0.13 meV per atom in nine of ten, but about one magnetic run in fifty ended in another state."}, "notes": ["A learned potential took the relaxation's first steps, and DFT finished it. No distortion of lower symmetry was looked for, except any that an order of spins or orbitals brings, so the crystal may be unstable against one.", "The hull is built from a list of measured and predicted phases of these elements, in the same method. Most of those were relaxed by a learned potential and then loosely by DFT, which in a few left the potential's cell as it was.", "A label such as Rb1 counts that element's sites, in the structure's order.", "The formation energy is relative to bcc Rb, diamond Ge and O₂ molecules.", "The gap in r²SCAN is typically 20 to 30% too narrow, by our tests."], "structure": {"cell": {"a": 11.042, "b": 6.768, "c": 10.847, "beta": 112.43}, "sites": [["Rb", "4e", 0.0698, 0.082, 0.2074], ["Rb", "4e", 0.1545, 0.6167, 0.0735], ["Rb", "4e", 0.3755, 0.6752, 0.8924], ["Rb", "4e", 0.4163, 0.1818, 0.7864], ["Ge", "4e", 0.2389, 0.1252, 0.986], ["O", "4e", 0.0876, 0.2268, 0.9755], ["O", "4e", 0.2105, 0.5086, 0.3365], ["O", "4e", 0.311, 0.5302, 0.6287], ["O", "4e", 0.3485, 0.1739, 0.5004]], "relaxed_in": "r²SCAN", "before_relaxation": {"source": "a measured one from the Crystallography Open Database", "space_group": "P2_1/c", "cell": {"a": 11.032, "b": 6.733, "c": 10.845, "beta": 112.68}, "sites": [["Rb", "4e", 0.0703, 0.0824, 0.2084], ["Rb", "4e", 0.1537, 0.6187, 0.0727], ["Rb", "4e", 0.3755, 0.6748, 0.8931], ["Rb", "4e", 0.417, 0.1796, 0.7862], ["Ge", "4e", 0.2396, 0.124, 0.986], ["O", "4e", 0.0895, 0.2264, 0.9763], ["O", "4e", 0.2097, 0.5089, 0.3368], ["O", "4e", 0.3125, 0.5313, 0.6284], ["O", "4e", 0.3497, 0.1777, 0.4995]]}}, "values": {"formation_energy_eV_per_atom": -1.763, "energy_above_hull_meV_per_atom": 0, "cohesive_energy_eV_per_atom": 3.79, "band_gap_eV": 3.25, "gap_is_direct": false, "least_direct_gap_eV": 3.35, "density_g_per_cm3": 4.24, "volume_Å3_per_atom": 20.82, "magnetic_order": "none", "dimensions_of_bonding": 3, "is_polar": false, "nearest_neighbours_Å": {"Ge–O": 1.77, "Rb–O": 2.7}, "neighbours": {"Rb1": "7 O at 2.78 to 3.53 Å and 3 Ge (1 at 3.50, 1 at 3.54 and 1 at 3.57 Å) [1 more O at 4.22 Å]", "Rb2": "5 O (4 at 2.73 to 2.87 and 1 at 3.22 Å) [1 more O at 3.83 Å]", "Rb3": "5 O (4 at 2.70 to 2.84 and 1 at 3.53 Å) and 8 Rb at 3.50 to 3.71 Å", "Rb4": "5 O at 2.84 to 2.97 Å", "Ge": "4 O (1 at 1.77, 1 at 1.78 and 2 at 1.79 Å) [GeO₄ tetrahedron]", "O1 and O2": "1 Ge at 1.77 to 1.78 Å and 5 Rb at 2.72 to 3.32 Å", "O3 and O4": "1 Ge at 1.79 Å and 6 Rb at 2.70 to 3.53 Å"}, "shortest_distances_of_other_pairs_Å": {"Rb–Ge": 3.36}, "lowest_mixture_of_other_formulas": [{"formula": "Rb6Ge2O7", "space_group": "P2_1/c", "share_of_atoms": 0.833, "formation_energy_eV_per_atom": -1.837, "structure_is_from": "the Materials Project"}, {"formula": "Rb2O", "space_group": "Fm-3m", "share_of_atoms": 0.167, "formation_energy_eV_per_atom": -1.059, "structure_is_from": "the Materials Project"}], "energy_above_that_mixture_meV_per_atom": -56}, "measured": ["Measured at an unlisted temperature: a = 11.032 Å, b = 6.733 Å, c = 10.845 Å and β = 112.68° (Zeitschrift für Naturforschung B 56, 1245, 2001; COD 7222591). The relaxed volume is 0.8% larger. In the measured cell, the relaxed fractional coordinates put every atom within 0.04 Å of its measured place.", "Measured: volume 20.65 Å³/atom (diffraction)."], "notes_on_the_results": {"notes": ["Another structure of this formula, one built by analogy with a form of Rb₄SnO₄, in space group P-1, lies 1 meV per atom above the crystal, which counts as a tie, and has nearly the same volume.", "The relaxed crystal is itself among the listed phases, one from the Materials Project, and the Materials Project or the COD lists a sample in its space group.", "No moments survive from a start with parallel spins.", "The band gap is indirect, from the zone-boundary point k = (0, 0.5, 0.5) to Γ. The least direct gap lies at Γ. Here k is in the reciprocal axes of the conventional cell."]}, "run_times": {"relaxation_and_ground_state": ["The learned potential PET-MAD, first guess at the structure, which DFT may not use (36 atoms): 15 s on 4 vCPUs (AMD EPYC).", "r²SCAN single point, 2 runs (36 atoms): 14 s (18 k-points, spin-polarised) and 19 s (54 k-points) on 16 vCPUs (AMD EPYC).", "r²SCAN relaxation (36 atoms, 18 k-points, 4 steps): 13 s on 16 vCPUs (AMD EPYC).", "r²SCAN single point with band energies, 2 runs (36 atoms, 18 k-points): 14 s (bands at 21 k-points) and 34 s (bands at 60 k-points) on 16 vCPUs (AMD EPYC).", "Together these used 26 vCPU-minutes."]}}